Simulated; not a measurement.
{"formula": "BaAgNiF6", "space_group": "C2", "property": "surface energy and band edges", "of": {"face": "(1 0 0)", "termination": "F, with F at 0.31 Å and F at 0.39 Å beneath it as cut"}, "method": {"name": "r²SCAN+U (U = 2.4 eV on Ni) on a slab", "program": "dft"}, "notes": ["The cut breaks 3.8 Ag–F (2.44 Å), 3.8 Ba–F (2.63 Å) and 3.8 Ni–F (2.04 Å) bonds per nm², for the two new faces together.", "With a U, the d or f electrons at a face may have several states, and no other was sought.", "The slab is bare and stoichiometric. A learned potential (PET-OMat) chose its cut and starting positions, from which r²SCAN+U relaxed it.", "The remaining notes are on the crystal's structure and ground state.", "r²SCAN+U can choose the wrong magnetic order, or give one to a crystal that really has none."], "caution": "Some of these results are doubtful; see the notes after them.", "values": {"surface_energy_J_per_m2": null, "ionisation_energy_eV": null, "electron_affinity_eV": null}, "structure": {"cell": {"a": 5.734, "b": 9.434, "c": 5.534, "beta": 91.91}, "sites": [["Ag", "2a", 0, 0, 0], ["Ba", "2b", 0, 0.3292, 0.5], ["Ni", "2a", 0, 0.6629, 0], ["F", "4c", 0.1307, 0.8257, 0.2051], ["F", "4c", 0.1453, 0.5272, 0.2281], ["F", "4c", 0.1995, 0.1581, 0.1872]], "relaxed_in": "r²SCAN+U (U = 2.4 eV on Ni)", "starting_structure": "a calculated one from the Alexandria database", "slab": {"atoms": 36, "thickness_A": 11.5, "surface_cell": {"a": 5.53, "b": 9.43, "gamma": 90.0}}}, "ground_state": {"method": "r²SCAN+U", "program": "dft", "energy_above_hull_meV_per_atom": 63, "magnetic_order": "antiferromagnetic", "kind_of_order_is_decided_in_this_method": false}, "notes_on_the_results": {"notes": ["More than 3.5 Å below the face, neighbouring atoms move 0.9 Å against each other as the slab relaxes, so it may no longer be a piece of this crystal. So its figures are unreliable, and none is given as a value.", "The remaining notes are on the crystal's structure and ground state.", "The magnetic order is undecided, since the lowest states are too close to rank with confidence.", "The crystal has moments on Ag, which has no U, and in our tests on such compounds the gap in r²SCAN+U was typically a third of HSE06's."], "on_the_method": {"known_error": "None applies, since it gives no value."}}, "run_times": {"this_property": ["The learned potential PET-OMat, first guess at the structure, which DFT may not use (18 atoms): 15 s on 4 vCPUs (AMD EPYC).", "The learned potential PET-OMat, screening and relaxations of candidate slabs, 7 runs: from 72 s (at most 96 atoms, 1 face) to 4.8 min (at most 96 atoms, 13 faces) on 16 vCPUs, summing to 16 min.", "r²SCAN+U single point, 27 runs (spin-polarised): from 35 s (18 atoms, 120 k-points) to 24 min (90 atoms, 40 k-points, cell with vacuum) on 16 vCPUs (AMD EPYC), summing to 2.5 h.", "r²SCAN+U relaxation in a fixed cell, 7 runs (spin-polarised, cell with vacuum): from 2.1 min (36 atoms, 16 k-points, 6 steps) to 14 min (108 atoms, 28 k-points, 5 steps) on 16 vCPUs (AMD EPYC), summing to 39 min.", "r²SCAN+U single point with band energies, 3 runs (spin-polarised): from 26 s (18 atoms, 64 k-points, bands at 1 k-point) to 16 min (108 atoms, 50 k-points, bands at 22 k-points, cell with vacuum) on 16 vCPUs (AMD EPYC), summing to 25 min.", "r²SCAN+U single point with band energies (18 atoms, 24 k-points, bands at 1 k-point, spin-polarised): 33 s on 4 vCPUs (AMD EPYC).", "HSE06 single point with band energies (18 atoms, 24 k-points, bands at 2 k-points, spin-polarised): 64 s on 16 vCPUs (AMD EPYC).", "HSE06 single point, 2 runs (spin-polarised, cell with vacuum): 5.1 min (36 atoms, 16 k-points) and 25 min (72 atoms, 8 k-points) on 16 vCPUs (AMD EPYC).", "Together these used 69 vCPU-hours.", "These runs were for 8 cuts of its faces together."]}}